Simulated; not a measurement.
{"formula": "LiSmSn", "space_group": "P6_3mc", "property": "plasma frequency and Fermi velocity", "method": {"name": "r²SCAN", "program": "Our DFT code and BoltzTraP2 26.3.1", "known_error": "In our tests on 28 metals, its plasma frequencies missed the measured ones by 13% in the median and were mostly too high, most of all in the magnets Fe and FeSn, at 1.7 and 2.6 times the measured."}, "notes": ["BoltzTraP2 interpolated the bands from 3675 irreducible k-points. The sums over the Fermi surface are at 300 K, without spin–orbit coupling. The plasma frequency is Drude's, unscreened. All electrons are taken to have one mean free path λ, which isn't calculated. Correlations that make electrons heavier are left out.", "The remaining notes are on the crystal's structure and ground state.", "Sm is calculated as trivalent, with its 4f electrons held in the core, so their moment and levels are left out. Its PAW file is pslibrary's, regenerated with an added f projector that was set by agreement with VASP.", "The ground state's values with spin–orbit coupling are our DFT code's without it, plus the changes that VASP finds in r²SCAN, since our DFT code can't add it with our PAW files that hold 4f electrons in the core."], "caution": "The crystal's structure or ground state is in some doubt; see the notes after the results.", "values": {"plasma_frequency_eV": 1.65, "rms_fermi_velocity_1e5_m_per_s": 3.69, "resistivity_times_mean_free_path_1e-16_ohm_m2": 71.8, "lowest_plasma_frequency_eV": 1.47, "highest_plasma_frequency_eV": 1.74, "resistivity_times_mean_free_path_along_best_axis_1e-16_ohm_m2": 67.7, "resistivity_times_mean_free_path_along_worst_axis_1e-16_ohm_m2": 81.8}, "structure": {"cell": {"a": 9.435, "c": 7.582}, "sites": [["Li", "2b", "1/3", "2/3", 0], ["Li", "6c", 0.1668, 0.8332, 0.3858], ["Sm", "2a", 0, 0, 0.1746], ["Sm", "6c", 0.4889, 0.5111, 0.6801], ["Sn", "2b", "1/3", "2/3", 0.4134], ["Sn", "6c", 0.1667, 0.8333, 0.9445]], "relaxed_in": "r²SCAN", "starting_structure": "a calculated one from the Materials Project"}, "ground_state": {"method": "r²SCAN", "program": "our DFT code", "energy_above_hull_meV_per_atom": 0, "magnetic_order_without_4f_moments": "none"}, "notes_on_the_results": {"notes": ["The plasma frequency is 1.74 eV in the ab plane and 1.47 along c, with a root mean square of 1.65. On their own k-mesh, these sums have 0.19 states per eV and atom at the Fermi level.", "The resistivity times λ is 67.7 × 10⁻¹⁶ Ω m² in the ab plane and 81.8 along c, with a harmonic mean of 71.8.", "The remaining notes are on the crystal's structure and ground state.", "Learned potentials relaxed some other structures of this formula and put them higher, and DFT didn't calculate them, so one may still be lower."]}, "run_times": {"this_property": ["Our DFT code, r²SCAN single point with band energies, 15 runs (24 atoms, 150 k-points): from 23 s (bands at 20 k-points) to 4.7 min (bands at 1,440 k-points) on 16 vCPUs (AMD EPYC), summing to 30 min.", "BoltzTraP2, band interpolation and Boltzmann transport, 6 runs (24 atoms, 6 bands): from 2 s (20 irreducible k-points) to 20 s (1,440 irreducible k-points) on 4 vCPUs (AMD EPYC), summing to 35 s.", "BoltzTraP2, band interpolation and Boltzmann transport (24 atoms, 6 bands, 3,675 irreducible k-points): 84 s on 32 vCPUs (AMD EPYC).", "Together these used 8.9 vCPU-hours."]}}